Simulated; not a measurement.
{"formula": "RbZnScSe3", "space_group": "Cmcm", "property": "orbital make-up of the electronic states", "method": {"name": "r²SCAN+rVV10, with Löwdin's projections of the states", "program": "our DFT code", "known_error": "In our tests on 61 crystals, our DFT code and VASP agreed within 0.05 eV on a centre and 1 point on a share nine times in ten, but another choice of orbitals often changes a share by 10 to 60% of itself, and typically moves a centre by 0.1 eV, or by 0.3 for an early metal's d and 0.7 for a metal's p."}, "notes": ["Our DFT code projects the states on free atoms' orbitals, made orthogonal by Löwdin's method, and our own script averages over energy, so counts and shares are approximate.", "A shell's centre is the mean energy of the middle 80% of its filled states, over all its element's atoms, and its marks are the means around their 10% and 90% points. Its count includes its share of the bonds, so a formally empty shell has one too.", "In our tests against measurement (in arXiv:1505.05245 and arXiv:2007.11150), r²SCAN put the d states of Zn and Cd 1.6 to 3.2 eV too high.", "Energies are from the valence-band top, and states are counted down to −17 eV. A shell may have gaps between its marks, so its centre is a mean and needn't be a level. Weight in a distant band can pull a mark far out, and the centre too.", "The shares of the highest filled and the lowest empty state are means over any states that are degenerate with them. Those within 0.3 eV can differ, since a flatter band nearby can outweigh that state.", "The rest of the states lies in shells that aren't named, such as most elements' outer s, or in no orbital, as between the atoms. Most metals' empty p shells aren't projected on, so their neighbours' counts and shares take in part of that weight.", "The d shell of Sc is wide enough to take in part of the neighbours' states, so its weight in the filled states can be too high.", "These states are calculated without spin–orbit coupling, which would split Rb 4p and Se 4p.", "The remaining notes are on the crystal's structure and ground state.", "The gap in r²SCAN+rVV10 is typically 20 to 30% too narrow, by our tests."], "structure": {"cell": {"a": 3.966, "b": 15.06, "c": 10.442}, "sites": [["Rb", "4c", 0, 0.2546, 0.25], ["Zn", "4c", 0, 0.5387, 0.25], ["Sc", "4a", 0, 0, 0], ["Se", "4c", 0, 0.9398, 0.25], ["Se", "8f", 0, 0.3802, 0.5512]], "relaxed_in": "r²SCAN+rVV10", "starting_structure": "a calculated one, made by putting other elements into a structure from the Materials Project or the Crystallography Open Database and relaxing it with the learned potential PET-OMat"}, "values": {"filled_shells": {"Rb 4p": {"electrons_per_atom": 6.0, "centre_eV": -10.7, "lower_mark_eV": -10.9, "upper_mark_eV": -10.6}, "Zn 3d": {"electrons_per_atom": 10.0, "centre_eV": -6.64, "lower_mark_eV": -6.8, "upper_mark_eV": -6.4}, "Sc 3d": {"electrons_per_atom": 1.6, "centre_eV": null, "lower_mark_eV": null, "upper_mark_eV": -1.2}, "Se 4p": {"electrons_per_atom": 5.0, "centre_eV": -2.11, "lower_mark_eV": -4.2, "upper_mark_eV": -0.8}}, "shares_within_0.3_eV_of_the_valence_band_top_percent": {"Se 4p": 94, "Sc 3d": 2, "Zn 3d": 2, "the rest": 2}, "shares_within_0.3_eV_of_the_conduction_band_bottom_percent": {"Sc 3d": 87, "Se 4p": 6, "the rest": 7}, "shares_of_the_highest_filled_state_percent": {"Se 4p": 97, "Zn 3d": 2, "the rest": 1}, "shares_of_the_lowest_empty_state_percent": {"Sc 3d": 82, "Se 4p": 5, "the rest": 14}}, "ground_state": {"method": "r²SCAN+rVV10", "program": "our DFT code", "energy_above_hull_meV_per_atom": 0, "magnetic_order": "none"}, "notes_on_the_results": {"notes": ["Part of Sc 3d lies far down, among the s bands, which pull its lower mark down to −8.6 eV, and can pull its centre too, which comes out at −2.41 eV, so neither is given as a value.", "The highest energy at which Rb 4p holds most of the states is −10.55 eV, and the next band begins 3.70 eV above that."]}, "run_times": {"this_property": ["Our DFT code, r²SCAN+rVV10 single point with density of states (12 atoms, 147 k-points, 1,350-point k-mesh for the density of states): 70 s on 16 vCPUs (Intel Xeon)."]}}